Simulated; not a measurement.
{"material": "amorphous SiO₂/largely crystalline HfO₂ with an oxide layer of 50% Lu and 50% Mg", "family": "dipole layers between amorphous silica and largely crystalline hafnia", "design": {"dopant": "Mg", "codopant": "Lu", "share": 50}, "added_cations_1e14_per_cm2": {"Lu": 3.63, "Mg": 3.63}, "method": "Learned potentials made this structure. NEP89 quenched the two films, and PET-MAD relaxed them, and then, with every mass set to 25 u, melted the middle of the stack at 5000 K, held it at 3200 K for 4.5 ps, cooled it to 1400 K in 9 ps and then to 100 K, and relaxed it. r²SCAN at 500 eV (PAW, Γ point, dipole correction) then relaxed it for up to 12 steps, towards 0.12 eV/Å. Atoms tagged 0 stayed where the potentials put them, and those tagged 2 moved as one body. The undoped stacks' and crystalline oxides' values were calculated beforehand in the DFT code, with the same PAW files. A threshold shift is the vacuum step of a blank, which is the same stack with a layer of HfO₂, less this stack's.", "check_against_measurements": "This method missed its check: for six elements, differences between mean shifts were 0.32 V off, where 0.25 was allowed and predicting no change gives 0.44. That supports a large change's direction, and not its size. The other quantities are unchecked. No measured shift was compared for Lu.", "limits": "There is no silicon channel, gate metal or fixed charge, and the layer was put at the interface by hand. The potentials have no explicit long-range electrostatics. PET-MAD's energies favour large dipoles more than r²SCAN's do, so it probably exaggerates differences between layers. The slab's free faces can set its gap. The melt's height is fixed by an assumed volume for each oxide, which the added thickness mostly repeats.", "note": "This is one small glass. Its step scatters from glass to glass by 0.6 to 1.2 V, depending on the layer, so only the mean of many is a prediction. A state's shares are as the DFT code divides it among the atoms, and another division would give other shares.", "zero_of_the_shifts": "The blank only adds HfO₂ to HfO₂, which should shift nothing, yet its vacuum step lies 0.26 ± 0.05 V from that of the stack with no layer, for an unknown cause. So the zero of these shifts is unsure by about that much, and those from the blank were mostly more negative than the measured ones.", "threshold_shift_of_all_cells_V": {"mean": -0.289, "standard_error": 0.077, "cells": 128, "mean_from_the_stack_with_no_layer": -0.025}, "r2SCAN": {"vacuum_step_hafnia_less_silica_eV": -1.315, "slab_gap_eV": 4.203, "highest_filled_state_shares": {"O": 0.94, "Si": 0.04, "Hf": 0.0, "Lu": 0.0, "Mg": 0.01}, "lowest_empty_state_shares": {"O": 0.53, "Si": 0.02, "Hf": 0.4, "Lu": 0.03, "Mg": 0.02}, "threshold_shift_V": -0.23, "largest_force_left_eV_per_angstrom": 0.118, "dopants": {"Lu": {"effective_coordination_number": 5.03, "oxygen_bond_angstrom": 2.195, "share_of_its_oxygens_on_Si": 0.7, "share_of_its_oxygens_on_Hf": 0.5}, "Mg": {"effective_coordination_number": 4.46, "oxygen_bond_angstrom": 2.072, "share_of_its_oxygens_on_Si": 0.39, "share_of_its_oxygens_on_Hf": 0.72}}, "Si_O_Si_bridges": 40, "oxygens_on_one_Si": 16, "O_O_bonds": 0}, "structure_from_the_learned_potentials": {"cell_angstrom": [10.5, 10.5, 29.0], "elements": "O Si Si Si O O O Si O O O O O O O Si O O Si Si O O Si O O Si O O Si O Si O Si O Si O O O Si O O O O O Si Si O O O Si O O O O Si O O Si O O O O O Si O Si O Si Si Si O O O O O Hf O Hf O O Hf Hf Hf Hf Hf O O O Hf O O O O Hf O Hf O O O O O O O O O O O O O Hf O Hf Hf O Hf Hf O O O O Hf Hf O O O Hf O O Hf O Hf Hf Hf O O O Hf O O O O Hf O O Lu O Mg O O Mg O Lu O O O O Lu O Lu Mg Mg O", "tags": "111010100110101011000100100011101000011111101111011010101000010100111010111121111111212121222221221212221222122122211111211122211122221122122121111111111111111111", "positions_angstrom": [[4.06, 8.098, 14.744], [6.189, 10.087, 10.303], [4.28, 6.704, 13.845], [6.634, 8.382, 7.704], [6.59, 5.124, 11.764], [3.826, 2.789, 9.018], [7.365, 0.687, 10.611], [9.465, 2.589, 8.471], [0.504, 2.255, 8.008], [1.154, 7.995, 13.133], [1.947, 6.889, 10.253], [0.215, 10.23, 7.965], [5.581, 9.388, 11.592], [9.564, 5.928, 6.284], [5.044, 0.615, 9.746], [0.152, 10.073, 6.33], [1.032, 2.562, 12.294], [9.573, 6.968, 14.118], [8.408, 1.641, 6.035], [4.251, 2.934, 7.479], [5.741, 6.997, 7.705], [6.0, 3.241, 13.787], [5.97, 5.375, 7.626], [7.142, 5.053, 6.563], [2.793, 4.799, 11.79], [5.689, 0.572, 6.297], [8.088, 7.968, 7.16], [10.138, 7.206, 8.594], [1.813, 1.34, 11.589], [4.482, 5.806, 10.246], [5.676, 4.733, 10.485], [8.391, 1.663, 7.669], [4.453, 2.01, 10.265], [6.766, 9.087, 9.146], [2.854, 0.858, 6.342], [1.548, 0.157, 5.67], [4.211, 0.313, 5.627], [1.219, 0.942, 10.164], [0.315, 6.521, 9.949], [0.383, 5.258, 12.839], [5.433, 3.145, 10.876], [10.231, 9.989, 14.237], [3.71, 7.218, 12.344], [4.683, 4.481, 7.18], [1.094, 9.555, 13.57], [4.878, 2.218, 14.516], [7.948, 4.785, 14.081], [9.351, 2.264, 10.131], [3.076, 2.492, 6.417], [10.496, 6.852, 12.808], [0.17, 4.955, 9.983], [6.43, 4.784, 9.062], [10.021, 7.176, 11.281], [9.149, 4.119, 8.075], [8.701, 0.073, 14.159], [2.651, 0.53, 7.952], [10.126, 7.739, 18.096], [9.586, 7.378, 7.061], [9.504, 0.503, 5.636], [8.792, 3.213, 5.636], [6.974, 1.133, 5.446], [3.403, 1.633, 11.46], [6.045, 9.573, 6.791], [7.12, 4.095, 12.908], [5.433, 1.809, 7.333], [8.686, 4.574, 6.581], [8.85, 0.824, 12.674], [8.375, 1.637, 11.363], [3.156, 6.2, 11.117], [1.196, 0.878, 8.586], [8.138, 3.129, 12.03], [10.424, 8.464, 6.164], [7.292, 0.285, 18.352], [1.779, 10.384, 12.327], [5.088, 2.84, 19.664], [8.614, 1.42, 17.41], [10.193, 1.286, 21.739], [1.397, 6.447, 18.312], [8.062, 6.092, 16.38], [1.289, 5.102, 19.752], [1.358, 1.296, 18.281], [10.226, 3.911, 19.35], [10.304, 9.168, 19.451], [4.968, 6.559, 18.024], [6.693, 5.064, 23.127], [1.48, 7.874, 19.83], [4.945, 9.016, 23.492], [4.763, 10.429, 19.063], [4.945, 7.648, 22.022], [6.365, 5.51, 18.867], [3.189, 3.814, 21.542], [6.693, 6.532, 21.733], [10.197, 3.814, 21.545], [10.193, 5.063, 23.13], [3.191, 1.285, 21.736], [6.503, 9.262, 19.338], [4.94, 3.767, 23.492], [1.446, 9.013, 23.493], [4.882, 7.899, 19.88], [10.192, 6.533, 21.737], [2.943, 2.496, 17.775], [1.445, 3.766, 23.504], [1.442, 0.956, 23.554], [8.443, 0.96, 23.553], [10.328, 2.564, 17.734], [8.44, 6.211, 23.551], [6.7, 3.812, 21.544], [4.944, 0.958, 23.546], [5.12, 5.464, 16.378], [4.944, 2.398, 22.021], [6.701, 9.062, 21.538], [2.013, 4.118, 13.494], [1.443, 7.648, 22.019], [1.442, 6.21, 23.551], [8.444, 7.65, 22.019], [2.584, 8.604, 16.113], [10.268, 5.312, 17.699], [8.552, 2.528, 19.89], [3.33, 7.849, 17.862], [7.673, 9.36, 14.246], [10.193, 10.31, 23.125], [3.175, 9.274, 19.383], [1.342, 2.538, 19.9], [8.365, 8.216, 19.831], [3.195, 6.534, 21.737], [6.696, 10.313, 23.123], [10.195, 9.062, 21.538], [1.382, 7.088, 16.23], [6.927, 3.707, 19.47], [1.5, 10.407, 19.795], [1.442, 2.401, 22.028], [8.445, 2.402, 22.026], [3.192, 10.309, 23.123], [8.448, 3.768, 23.503], [2.262, 9.9, 14.621], [8.52, 1.098, 15.432], [3.192, 5.062, 23.128], [6.697, 1.284, 21.734], [3.38, 2.807, 14.295], [4.945, 6.21, 23.554], [8.447, 9.016, 23.495], [8.421, 6.594, 18.298], [3.192, 9.061, 21.536], [10.06, 0.085, 18.071], [4.159, 9.659, 13.065], [3.349, 5.5, 14.344], [10.197, 3.89, 11.427], [6.595, 7.919, 17.823], [2.43, 10.147, 17.454], [2.971, 3.819, 19.543], [5.028, 0.719, 14.05], [6.788, 4.303, 15.861], [1.289, 4.312, 15.356], [7.45, 3.133, 17.529], [5.152, 2.565, 16.11], [5.847, 6.5, 13.87], [7.591, 7.306, 14.63], [3.238, 5.311, 18.16], [3.285, 4.122, 16.29], [4.776, 1.662, 18.038], [10.381, 5.721, 15.676], [8.612, 5.137, 19.661]]}, "structure_after_r2SCAN": {"cell_angstrom": [10.5, 10.5, 29.0], "elements": "O Si Si Si O O O Si O O O O O O O Si O O Si Si O O Si O O Si O O Si O Si O Si O Si O O O Si O O O O O Si Si O O O Si O O O O Si O O Si O O O O O Si O Si O Si Si Si O O O O O Hf O Hf O O Hf Hf Hf Hf Hf O O O Hf O O O O Hf O Hf O O O O O O O O O O O O O Hf O Hf Hf O Hf Hf O O O O Hf Hf O O O Hf O O Hf O Hf Hf Hf O O O Hf O O O O Hf O O Lu O Mg O O Mg O Lu O O O O Lu O Lu Mg Mg O", "tags": "111010100110101011000100100011101000011111101111011010101000010100111010111121111111212121222221221212221222122122211111211122211122221122122121111111111111111111", "positions_angstrom": [[4.142, 8.087, 14.713], [6.219, 10.095, 10.296], [4.336, 6.696, 13.81], [6.634, 8.382, 7.704], [6.63, 5.144, 11.73], [3.826, 2.789, 9.018], [7.405, 0.668, 10.628], [9.465, 2.589, 8.471], [0.504, 2.255, 8.008], [1.2, 8.005, 13.101], [1.966, 6.896, 10.239], [0.215, 10.23, 7.965], [5.592, 9.38, 11.565], [9.564, 5.928, 6.284], [5.09, 0.636, 9.736], [0.152, 10.073, 6.33], [1.057, 2.565, 12.283], [9.627, 7.001, 14.102], [8.408, 1.641, 6.035], [4.251, 2.934, 7.479], [5.741, 6.997, 7.705], [6.065, 3.247, 13.736], [5.97, 5.375, 7.626], [7.142, 5.053, 6.563], [2.816, 4.795, 11.765], [5.689, 0.572, 6.297], [8.088, 7.968, 7.16], [10.138, 7.206, 8.594], [1.828, 1.342, 11.574], [4.492, 5.81, 10.224], [5.685, 4.745, 10.483], [8.391, 1.663, 7.669], [4.476, 2.018, 10.258], [6.766, 9.087, 9.146], [2.854, 0.858, 6.342], [1.548, 0.157, 5.67], [4.211, 0.313, 5.627], [1.217, 0.932, 10.16], [0.335, 6.517, 9.935], [0.439, 5.271, 12.841], [5.441, 3.158, 10.878], [10.286, 10.01, 14.238], [3.746, 7.209, 12.32], [4.683, 4.481, 7.18], [1.134, 9.558, 13.554], [4.954, 2.216, 14.462], [8.03, 4.792, 14.022], [9.375, 2.26, 10.116], [3.076, 2.492, 6.417], [10.542, 6.856, 12.792], [0.206, 4.952, 9.974], [6.43, 4.784, 9.062], [10.047, 7.172, 11.271], [9.149, 4.119, 8.075], [8.758, 0.095, 14.145], [2.651, 0.53, 7.952], [10.217, 7.724, 18.055], [9.586, 7.378, 7.061], [9.504, 0.503, 5.636], [8.792, 3.213, 5.636], [6.974, 1.133, 5.446], [3.418, 1.624, 11.436], [6.045, 9.573, 6.791], [7.174, 4.118, 12.863], [5.433, 1.809, 7.333], [8.686, 4.574, 6.581], [8.908, 0.852, 12.673], [8.415, 1.637, 11.351], [3.172, 6.2, 11.098], [1.196, 0.878, 8.586], [8.173, 3.14, 11.988], [10.424, 8.464, 6.164], [7.358, 0.29, 18.308], [1.802, 10.396, 12.315], [5.179, 2.834, 19.604], [8.695, 1.421, 17.389], [10.289, 1.282, 21.679], [1.49, 6.424, 18.268], [8.153, 6.064, 16.349], [1.386, 5.088, 19.704], [1.438, 1.282, 18.232], [10.317, 3.902, 19.296], [10.401, 9.155, 19.398], [5.068, 6.546, 17.961], [6.789, 5.061, 23.067], [1.582, 7.862, 19.764], [5.04, 9.013, 23.432], [4.846, 10.412, 18.999], [5.041, 7.645, 21.962], [6.444, 5.515, 18.852], [3.285, 3.81, 21.482], [6.789, 6.528, 21.673], [10.292, 3.81, 21.485], [10.289, 5.059, 23.07], [3.287, 1.281, 21.676], [6.59, 9.246, 19.275], [5.036, 3.763, 23.432], [1.542, 9.009, 23.433], [4.973, 7.894, 19.819], [10.288, 6.529, 21.677], [3.038, 2.463, 17.723], [1.541, 3.762, 23.444], [1.538, 0.952, 23.494], [8.539, 0.956, 23.493], [10.421, 2.556, 17.681], [8.535, 6.207, 23.491], [6.796, 3.808, 21.484], [5.04, 0.954, 23.486], [5.218, 5.44, 16.333], [5.04, 2.395, 21.961], [6.796, 9.058, 21.478], [2.065, 4.104, 13.48], [1.538, 7.644, 21.959], [1.538, 6.206, 23.491], [8.54, 7.646, 21.959], [2.653, 8.571, 16.068], [10.351, 5.3, 17.663], [8.648, 2.52, 19.829], [3.448, 7.838, 17.788], [7.734, 9.378, 14.208], [10.289, 10.306, 23.065], [3.266, 9.258, 19.325], [1.434, 2.526, 19.842], [8.452, 8.208, 19.769], [3.291, 6.53, 21.677], [6.791, 10.309, 23.063], [10.291, 9.058, 21.478], [1.461, 7.063, 16.18], [7.014, 3.712, 19.42], [1.597, 10.4, 19.751], [1.538, 2.397, 21.968], [8.541, 2.399, 21.966], [3.288, 10.306, 23.063], [8.544, 3.764, 23.443], [2.317, 9.885, 14.593], [8.581, 1.122, 15.41], [3.288, 5.058, 23.068], [6.793, 1.28, 21.674], [3.454, 2.796, 14.243], [5.041, 6.206, 23.494], [8.542, 9.012, 23.435], [8.505, 6.586, 18.259], [3.288, 9.058, 21.476], [10.125, 0.082, 18.046], [4.185, 9.66, 13.04], [3.394, 5.505, 14.323], [10.232, 3.9, 11.426], [6.686, 7.915, 17.75], [2.466, 10.1, 17.404], [3.066, 3.794, 19.49], [5.108, 0.714, 14.003], [6.882, 4.279, 15.808], [1.367, 4.278, 15.344], [7.543, 3.141, 17.489], [5.242, 2.567, 16.049], [5.901, 6.469, 13.834], [7.635, 7.316, 14.627], [3.337, 5.298, 18.116], [3.374, 4.102, 16.252], [4.877, 1.647, 17.985], [10.459, 5.701, 15.642], [8.7, 5.132, 19.617]]}, "run_times": ["melt and quench of 2 cells with the learned potential PET-MAD, 64 runs (162 atoms): 2,270 to 4,951 s each on 4 vCPUs (AMD EPYC, Intel Xeon).", "r²SCAN relaxation, 128 runs (162 atoms): 87 to 965 s each on 16 vCPUs (AMD EPYC, Intel Xeon).", "HSE06 single point, 4 runs (162 atoms): 624 to 1,263 s each on 16 vCPUs (AMD EPYC, Intel Xeon)."]}